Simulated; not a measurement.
{"formula": "CsK(BH4)2", "space_group": "R-3m", "property": "band gap", "method": {"name": "HSE06, without phonons or spin–orbit coupling, but for the values that name the coupling", "program": "dft"}, "notes": ["Coordinates of k are in the reciprocal axes of the conventional cell."], "structure": {"cell": {"a": 4.961, "c": 23.698}, "sites": [["Cs", "3a", 0, 0, 0], ["K", "3b", 0, 0, 0.5], ["B", "6c", 0, 0, 0.2392], ["H", "6c", 0, 0, 0.1875], ["H", "18h", 0.1342, 0.8658, 0.2568]], "relaxed_in": "r²SCAN", "starting_structure": "a calculated one, made by putting other elements into a structure from the Materials Project or the Crystallography Open Database and relaxing it with the learned potential PET-OMat"}, "values": {"band_gap_eV": 6.98, "gap_type": "indirect", "valence_top_at": "Γ", "conduction_bottom_at": "zone-boundary point k = (0, 0.5, 1)", "least_direct_gap_eV": 7.2, "least_direct_gap_at": "zone-boundary point k = (0, 0.5, 1)", "band_gap_with_spin_orbit_eV": 6.98}, "ground_state": {"method": "r²SCAN", "program": "dft", "energy_above_hull_meV_per_atom": 2, "band_gap_eV": 6.15, "magnetic_order": "none"}, "notes_on_the_results": {"notes": ["Spin–orbit coupling doesn't change the gap in r²SCAN on this structure, and so is taken not to change HSE06's."], "on_the_method": {"known_error": "In our tests on 19 crystals other than halides to which it gave over 6 eV, HSE06 missed the measured gap, mostly an edge of absorption, by 0.65 eV on average, and was usually too narrow."}}, "run_times": {"this_property": ["HSE06 single point with band energies (12 atoms, 32 k-points, bands at 1 k-point): 4 s on 16 vCPUs (AMD EPYC 9R45).", "r²SCAN+SOC single point with band energies (12 atoms, 64 k-points, with a search for the band edges over many further k-points): 4 s on 16 vCPUs (AMD EPYC).", "Together these used 2.1 vCPU-minutes.", "Of these, the runs added for a study of the band edges with spin–orbit coupling (methods run: r²SCAN+SOC) used 64 vCPU-seconds.", "A calculation may also rest on runs that weren't added for it."]}}